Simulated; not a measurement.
{"formula": "MgS", "space_group": "Fm-3m", "property": "the elastic constants, and the bulk, shear and Young's moduli", "method": {"name": "small strains, starting from the crystal as relaxed in r²SCAN+D4", "program": "our DFT code", "run_in": "r²SCAN+D4", "as_run": ["Our DFT code strained the relaxed crystal, in r²SCAN+D4."], "in_general": "The cell is strained slightly along each independent direction, its atoms are relaxed, and the elastic constants are read from the stresses, in the ground state's own method and magnetic order. The moduli are Hill's means for a dense polycrystal at 0 K. They say how a perfect crystal gives at first, and nothing of when it yields or breaks. Our DFT code, VASP or ABINIT gives the forces and stresses, and our own scripts fit the constants to them. Outside our DFT code they also relax the atoms, and they correct VASP's stress for its cutoff."}, "notes": ["Our DFT code strained the relaxed crystal, in r²SCAN+D4."], "structure": {"cell": {"a": 5.184}, "sites": [["Mg", "4a", 0, 0, 0], ["S", "4b", 0.5, 0.5, 0.5]], "relaxed_in": "r²SCAN+D4", "starting_structure": "a measured one from the Crystallography Open Database"}, "values": {"bulk_modulus_in_GPa": 82, "shear_modulus_in_GPa": 59, "Young's_modulus_in_GPa": 143}, "notes_on_the_results": {"notes": ["Elastic constants in GPa (atoms relaxed under strains of about 1%): C₁₁ = 158, C₁₂ = 43.7, C₄₄ = 61.1.", "A polycrystal, by Hill's mean: bulk modulus 81.7 GPa, shear modulus 59.4 GPa, Young's modulus 143 GPa, Poisson's ratio 0.21.", "A scan of these strained cells with the program dftd4 found no sharp step in D4."]}, "run_times": {"this_calculation": ["Our DFT code, r²SCAN+D4 relaxation in a fixed cell for the elastic constants, 3 runs (2 atoms, 8×8×8 k-mesh, 1 step): 1 to 2 s each on 4 vCPUs (AMD EPYC), summing to 5 s.", "dftd4, D4 dispersion coefficients under strain (2 atoms): 2 s on 4 vCPUs (AMD EPYC).", "Together these used 28 vCPU-seconds."]}}